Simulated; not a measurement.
{"formula": "Sr2Cu3GaGe4", "space_group": "P-4m2", "property": "orbital make-up of the electronic states", "method": {"name": "r²SCAN, with Löwdin's projections of the states", "program": "our DFT code", "known_error": "In our tests on 61 crystals, our DFT code and VASP agreed within 0.05 eV on a centre and 1 point on a share nine times in ten, but another choice of orbitals often changes a share by 10 to 60% of itself, and typically moves a centre by 0.1 eV, or by 0.3 for an early metal's d and 0.7 for a metal's p."}, "notes": ["Our DFT code projects the states on free atoms' orbitals, made orthogonal by Löwdin's method, and our own script averages over energy, so counts and shares are approximate.", "A shell's centre is the mean energy of the middle 80% of its filled states, over all its element's atoms, and its marks are the means around their 10% and 90% points. Its count includes its share of the bonds, so a formally empty shell has one too.", "Energies are from the Fermi level, and states are counted down to −12 eV, or −17 for Ga 4s, Ga 4p, Ge 4s and Ge 4p. A shell may have gaps between its marks, so its centre is a mean and needn't be a level. Weight in a distant band can pull a mark far out, and the centre too.", "Densities of states are of both spins, and are converged to about 5%, except beside narrow peaks and in dips. Those at the Fermi level are averaged over about 0.1 eV, so beside a steep edge they take in its tail.", "The rest of the states lies in shells that aren't named, such as most elements' outer s, or in no orbital, as between the atoms. Most metals' empty p shells aren't projected on, so their neighbours' counts and shares take in part of that weight.", "The empty d shell of Sr is projected on for the shares, and not for the counts.", "The d shell of Sr is wide enough to take in part of the neighbours' states, so its weight at the Fermi level can be too high."], "values": {"filled_shells": {"Cu 3d": {"electrons_per_atom": 9.7, "centre_eV": -3.31, "lower_mark_eV": -4.1, "upper_mark_eV": -2.3}, "Ga 4s": {"electrons_per_atom": 1.1, "centre_eV": -7.2, "lower_mark_eV": -10.7, "upper_mark_eV": -2.8}, "Ga 4p": {"electrons_per_atom": 2.2, "centre_eV": -4.33, "lower_mark_eV": -9.3, "upper_mark_eV": -1.2}, "Ge 4s": {"electrons_per_atom": 1.5, "centre_eV": -8.5, "lower_mark_eV": -10.8, "upper_mark_eV": -2.9}, "Ge 4p": {"electrons_per_atom": 3.3, "centre_eV": -2.94, "lower_mark_eV": -6.4, "upper_mark_eV": -0.6}}, "states_at_the_fermi_level_per_eV_per_atom": 0.33, "mean_states_per_eV_per_atom_in_ranges_from_the_fermi_level": {"−1.5 to 0 eV": 0.42, "−0.3 to 0 eV": 0.36, "0 to 0.3 eV": 0.29, "0 to 1.5 eV": 0.21}, "shares_at_the_fermi_level_percent": {"Ge 4p": 53, "Sr 4d": 16, "Cu 3d": 13, "Ge 4s": 4, "Ga 4p": 3, "Ga 4s": 2, "the rest": 8}, "states_at_the_fermi_level_per_eV_per_atom_of_its_element": {"Sr 4d": 0.27, "Cu 3d": 0.14, "Ga 4s": 0.059, "Ga 4p": 0.11, "Ge 4s": 0.036, "Ge 4p": 0.44}}, "structure": {"cell": {"a": 4.214, "c": 10.621}, "sites": [["Sr", "2g", 0, 0.5, 0.2544], ["Cu", "1a", 0, 0, 0], ["Cu", "2g", 0, 0.5, 0.6281], ["Ga", "1b", 0.5, 0.5, 0], ["Ge", "1c", 0.5, 0.5, 0.5], ["Ge", "1d", 0, 0, 0.5], ["Ge", "2g", 0, 0.5, 0.8608]], "relaxed_in": "r²SCAN", "starting_structure": "a calculated one from the Alexandria database"}, "ground_state": {"method": "r²SCAN", "program": "our DFT code", "energy_above_hull_meV_per_atom": 18, "magnetic_order": "none"}, "notes_on_the_results": {"notes": ["Within 1.5 eV of the Fermi level the density of states, per eV and atom and averaged over about 0.1 eV, is highest (0.58) at the lower end of that range. Within 1.5 eV of the Fermi level it is lowest (0.11) at +0.75 eV."]}, "run_times": {"this_property": ["Our DFT code, r²SCAN single point with density of states, 2 runs (10 atoms, 324 k-points, 1,792-point k-mesh for the density of states): 35 to 40 s each on 16 vCPUs (AMD EPYC).", "Of these, the runs added for the analysis of the shells (methods run: r²SCAN) used 9.3 vCPU-minutes.", "Of these, the runs added for the analysis of the Fermi level (methods run: r²SCAN) used 11 vCPU-minutes.", "A calculation may also rest on runs that weren't added for it."]}}